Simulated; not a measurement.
{"formula": "Ca2BiPtO6", "space_group": "P2_1/c", "property": "surface energy and work function", "of": {"face": "(1 1 1)", "termination": "O, with 3 O at 0.54 Å beneath it as cut"}, "method": {"name": "r²SCAN on a slab", "program": "dft", "known_error": "In our r²SCAN tests on four faces of Fe and Ni, work functions were 0.25 to 1.0 eV too low, and Fe's mean surface energy matched measurement; other magnets' are untested."}, "notes": ["The slab was started in the crystal's magnetic order, and no other was tried at the face.", "The surface stress is rough: in our test on one face of a metal, it went from 0.8 to 1.9 N/m with the mesh and the thickness.", "The cut isn't flat, but goes round some atoms.", "The cut breaks 13.2 Ca–O (2.33 to 2.94 Å), 6.6 Bi–O (2.22 to 2.25 Å) and 2.2 Pt–O (2.03 Å) bonds per nm², for the two new faces together.", "The slab is bare and stoichiometric. A learned potential (PET-OMat) chose its cut and starting positions, from which r²SCAN relaxed it. A reconstruction may have been missed, and no other thickness was tried.", "The values leave out spin–orbit coupling.", "The remaining notes are on the crystal's structure and ground state.", "Without a U, r²SCAN can turn an insulating oxide or halide with moments into a metal.", "r²SCAN can give a metal moments that are too large, or that the real one lacks, and can choose the wrong order."], "structure": {"cell": {"a": 5.582, "b": 5.834, "c": 9.668, "beta": 124.1}, "sites": [["Ca", "4e", 0.2736, 0.0641, 0.7519], ["Bi", "2a", 0, 0, 0], ["Pt", "2d", 0.5, 0, 0.5], ["O", "4e", 0.1436, 0.0527, 0.2665], ["O", "4e", 0.2713, 0.6882, 0.0634], ["O", "4e", 0.3876, 0.2106, 0.0657]], "relaxed_in": "r²SCAN", "starting_structure": "a calculated one from the Alexandria database", "slab": {"atoms": 80, "thickness_A": 11.4, "surface_cell": {"a": 8.07, "b": 11.29, "gamma": 92.4}}}, "values": {"surface_energy_J_per_m2": 0.9, "work_function_eV": 5.09, "tensile_surface_stress_averaged_over_directions_N_per_m": 0.9, "outer_atoms_move_out_from_slab_middle_A": {"O": -0.34}}, "ground_state": {"method": "r²SCAN", "program": "dft", "energy_above_hull_meV_per_atom": 61, "magnetic_order": "ferromagnetic", "kind_of_order_is_decided_in_this_method": false}, "notes_on_the_results": {"notes": ["Another cut of this face gives 0.97 J/m².", "The remaining notes are on the crystal's structure and ground state.", "Spin–orbit coupling takes the ground state's density of states at the Fermi level from 0.08 to 0.14 per eV per atom."]}, "run_times": {"this_property": ["The learned potential PET-OMat, first guess at the structure, which DFT may not use (20 atoms): 8 s on 4 vCPUs (AMD EPYC).", "The learned potential PET-OMat, screening and relaxations of candidate slabs, 4 runs (at most 96 atoms): from 1.9 min (1 face) to 8.5 min (14 faces) on 16 vCPUs (AMD EPYC), summing to 16 min.", "r²SCAN relaxation in a fixed cell, 5 runs (spin-polarised, cell with vacuum): from 2.8 min (40 atoms, 35 k-points, 9 steps) to 8.2 min (40 atoms, 49 k-points, 7 steps) on 16 vCPUs, summing to 23 min.", "r²SCAN single point, 8 runs: from 29 s (20 atoms, 840 k-points) to 4.8 min (80 atoms, 35 k-points, spin-polarised, cell with vacuum) on 16 vCPUs, summing to 18 min.", "r²SCAN single point with band energies (80 atoms, 35 k-points, bands at 17 k-points, spin-polarised, cell with vacuum): 8.5 min on 16 vCPUs (Intel Xeon).", "Together these used 17 vCPU-hours.", "These runs were for 4 cuts of its faces together."]}}